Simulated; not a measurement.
{"formula": "Y4AgZnAl2", "space_group": "R-3m", "property": "plasma frequency and Fermi velocity", "method": {"name": "r²SCAN", "program": "The DFT code and BoltzTraP2 26.3.1", "known_error": "In our tests on 28 metals, its plasma frequencies missed the measured ones by 13% in the median and were mostly too high, most of all in the magnets Fe and FeSn, at 1.7 and 2.6 times the measured."}, "notes": ["BoltzTraP2 interpolated the bands from 132 irreducible k-points. The sums over the Fermi surface are at 300 K, without spin–orbit coupling. The plasma frequency is Drude's, unscreened. All electrons are taken to have one mean free path λ, which isn't calculated. Correlations that make electrons heavier are left out."], "structure": {"cell": {"a": 5.116, "c": 25.038}, "sites": [["Y", "6c", 0, 0, 0.1261], ["Y", "6c", 0, 0, 0.3761], ["Ag", "3a", 0, 0, 0], ["Zn", "3b", 0, 0, 0.5], ["Al", "6c", 0, 0, 0.2504]], "relaxed_in": "r²SCAN", "starting_structure": "a calculated one from the Alexandria database"}, "values": {"plasma_frequency_eV": 3.08, "rms_fermi_velocity_1e5_m_per_s": 3.45, "resistivity_times_mean_free_path_1e-16_ohm_m2": 20.6, "lowest_plasma_frequency_eV": 3.06, "highest_plasma_frequency_eV": 3.11, "resistivity_times_mean_free_path_along_best_axis_1e-16_ohm_m2": 20.5, "resistivity_times_mean_free_path_along_worst_axis_1e-16_ohm_m2": 20.6}, "ground_state": {"method": "r²SCAN", "program": "dft", "energy_above_hull_meV_per_atom": 17, "magnetic_order": "none"}, "notes_on_the_results": {"notes": ["The plasma frequency is 3.06 eV in the ab plane and 3.11 along c, with a root mean square of 3.08. On their own k-mesh, these sums have 0.72 states per eV and atom at the Fermi level.", "The resistivity times λ is 20.6 × 10⁻¹⁶ Ω m² in the ab plane and 20.5 along c, with a harmonic mean of 20.6."]}, "run_times": {"this_property": ["r²SCAN single point with band energies (8 atoms, 256 k-points, bands at 58 k-points): 12 s on 4 vCPUs (AMD EPYC).", "r²SCAN single point with band energies, 2 runs (8 atoms, 256 k-points): 7 s (bands at 132 k-points) and 12 s (bands at 320 k-points) on 16 vCPUs (AMD EPYC).", "BoltzTraP2, band interpolation and Boltzmann transport, 2 runs (8 atoms, 5 bands): 4 s (58 irreducible k-points) and 4 s (132 irreducible k-points) on 4 vCPUs (AMD EPYC).", "Together these used 6.4 vCPU-minutes."]}}